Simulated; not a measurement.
{"title": "Selective deposition: binding and first reactions of MoO₂Cl₂ [dichlorodioxomolybdenum] on bare Ir(111)", "notation": "A star marks what is bound to the surface.", "series": [{"series": "Selective deposition: MoO₂Cl₂ [dichlorodioxomolybdenum] on each surface", "what_changes": "the surface"}, {"series": "Selective deposition: each precursor on bare Ir(111)", "what_changes": "the precursor"}], "method": {"slab": "The slab was cut from the bulk crystal, with 4 atomic layers. The lowest 2 are held at the bulk's places. For this record DFT relaxed all but the 32 held atoms of the slab's 64 (Ir₆₄), in a periodic cell of 10.84 by 10.84 Å at 120° (1.02 nm²) that is 25 Å high.", "dft": "Plane-wave PAW DFT, with a cutoff of 570 eV (around which the plane waves fade out), a 3×3 mesh of k-points shifted from Γ by 0.5 and 0.5 of a step, Gaussian smearing of 0.2 eV and a dipole correction. Each gas is one molecule in a box, at the same cutoff. Structures were converged on r²SCAN+rVV10's own forces, to 0.03 eV/Å unless a doubt says otherwise, by our optimiser, in which a learned potential only chooses the next point. Each energy is then a single point with a search for lower electronic states, magnetic ones included. The values in optB88-vdW, rev-vdW-DF2 and RPBE are such single points on r²SCAN+rVV10's structures, and not those methods' own minima or saddles. RPBE has no dispersion term, so can put a state that dispersion binds, as it does a large adsorbed molecule, far too high.", "search_for_poses": "Poses of the whole molecule were proposed by the learned potential PET-MAD-S 1.6.0 and another learned potential, from 208 starts and by brief heating. DFT relaxed 6 of the lowest. The bound state is the lowest that stayed whole, of those and of the reactions' own starts, and a lower one may exist.", "search_for_reactions": "The sorts of reaction were chosen by rule, from the molecule's groups and the face's sites. Each was searched with the potential PET-MAD (PET-MAD-S 1.6, learned from r²SCAN without spin), with D3(BJ) added, from many docked starts at a few sites of each kind and from the lowest poses, by climbing from half-made bonds and by driving them. DFT followed the likeliest paths of the likeliest sorts, going by their tops and by how firmly their products are held. A product is its own path's, and a lower one may lie at another site. A saddle has a negative curvature in DFT, and was followed down on both sides. No barrier was searched for between the gas, the bound state and a path's own start. A lower path, or another reaction altogether, may exist.", "warnings": "The optimiser's points go through the program's interface for dynamics, which can warn of a trajectory's energy whenever the search jumps to an unrelated structure. A real change of electronic state at a given structure shows against its single point, and is then listed as a doubt.", "states": "All of these are r²SCAN+rVV10's, unless a key names another method. An atom's number is its place in the cell, and a bonded neighbour is any atom within about 1.3 times the sum of the covalent radii, which at a saddle can be a mere contact. Energies count from the surface before the step, with any arriving gas far away. An imaginary wavenumber is from DFT's curvature along a direction that the optimiser's model gave, so its size is a lower limit. Where a molecule has no bound empty level, its LUMO is a state of its box. A d band's centre is taken from 10 eV below the Fermi level to 5 eV above. The dipole is the whole cell's, and is positive where its positive end is on top. Lists of vibrations hold the other atoms still, and so can give a smaller imaginary one. Positions are those of the molecule and the atoms that hold it, with the vacuum along +z."}, "known_errors": ["This method's transition states missed our check against measurements: r²SCAN+rVV10 put 18 of 19, mostly of small molecules on silicon and metals, lower against the gas than experiments do, and was off by 0.38 eV on average (76% of their mean size, or 3.7 decades in a rate at 250 °C), and rev-vdW-DF2 by 0.30 eV (59%). A second check judged r²SCAN+rVV10's mean errors by pass marks that we fixed beforehand. Its measurements are mostly of small molecules, and its desorptions mostly of weakly bound ones, near 200 K. The 55 free-energy barriers to desorption from metals were 22% off, mostly too high, which passes, but is no better than guessing one value for all (rev-vdW-DF2 was 30% off, mostly too low, and misses). Without Au and Ag r²SCAN+rVV10's error is 32%, which would miss. The 31 on bare oxides and graphite were 18% off, which passes (rev-vdW-DF2 was 29% off, and misses). The 20 prefactors of desorption were 1.5 decades off, mostly too high, which only just passes, but is no better than guessing one value for all. The 16 free-energy barriers to a first reaction on metals were 26% off, mostly too low, which misses (rev-vdW-DF2 was 26% off, mostly too low, and misses). The 14 free-energy barriers to a layer's decomposition on metals were 51% off, mostly too high, which misses, and is no better than guessing one value for all (rev-vdW-DF2 was 50% off, and misses). The worst was four times too high, in a perfect layer that left its fragments no free site, and 3 more layers gave no value. The 10 chances that a precursor reacts at a collision were 4.2 decades off, too high in 8, which misses, and is no better than guessing one value for all (rev-vdW-DF2 was 4.0 decades off, too high in 8, and misses). About half of those references are our estimates from the dose that saturates a face, whereas the calculation is for its best site. The 12 chances that H₂ or CH₄ reacts at a collision with a metal were 1.6 decades off, too high in 12, which passes (rev-vdW-DF2 was 1.0 decades off, too high in 10, and passes). The 43 full layers' densities were 27% off, which misses. On metals the outcome was right for 42 of 43 molecules that react on heating, and 18 of 27 that leave whole, which misses. Another 5 of its slowest cases hadn't ended. No rate was checked for a precursor of Mo, Ru or Hf, on a native oxide, or for any precursor on a layer.", "In r²SCAN+rVV10, 39 bound states moved by 0.02 eV on average (1% of the binding), and by 0.2 eV at most. The tops of 34 fastest reactions moved by 0.11 eV (11% of the barrier): four were lower by 0.1 to 0.5 eV, and three were higher, the worst by 0.8 and 1.2 eV. Once a slower reaction's top fell by 0.5 eV, which made it the fastest. Both searches share their potentials and their rules for sites, so they can miss the same path.", "Outside the rates, energies are electronic ones, extrapolated to no smearing, with no zero-point, thermal or entropy terms and no spin–orbit coupling. They hold for this slab and coverage, and the slab's size wasn't varied for this case.", "The face is one ideal slab, without steps, defects or impurities other than any that its description names, and it carries one such molecule in each cell.", "These are calculated steps on ideal slabs, and no forecast of whether or where a film grows, even where the methods agree. A rule that we built on such steps called 22 of 50 published cases of selective deposition rightly (44%), where always saying “no selectivity” gets 25."], "doubts": ["Some of these results are doubtful; see the notes after them."], "binding": {"value": {"quantity": "adsorption energy, which is negative where it binds. With its sign turned it's the barrier to desorption, if none lies in the way of adsorption", "eV": {"r²SCAN+rVV10": -2.33, "optB88-vdW": -1.77, "rev-vdW-DF2": -1.79, "RPBE": -0.08}, "agreement": "The slab's 3 methods with dispersion agree on the sign, and span 0.56 eV, or 24% of r²SCAN+rVV10's value. RPBE, without dispersion, has the same sign as r²SCAN+rVV10."}, "relaxed_poses_above_the_lowest_in_r²SCAN+rVV10_eV": "0.00 (it reacted), 0.00 (it reacted), 0.15, 0.21, 0.22, 0.73. These are the relaxations' own energies, before any search for a lower magnetic state.", "held_by": "3 bonds between its Mo and the face's Ir, 2 bonds between its Cl and the face's Ir and 1 bond between its O and the face's Ir", "shortest_distances_Å": {"its Mo to the face's Ir": 2.45, "its Cl to the face's Ir": 2.38, "its O to the face's Ir": 2.05}, "its_most_stretched_bond": "Mo–Cl, by 21%", "states": {"the surface alone": {"bonded_neighbours_Å": {"Ir61": "9 Ir at 2.68 to 2.71", "Ir62": "9 Ir at 2.68 to 2.71"}, "bader_charges_e": {"Ir61": -0.07, "Ir62": -0.07}, "work_function_eV": 5.63, "d_band_centres_from_the_fermi_level_eV": {"Ir61": -2.39, "Ir62": -2.39}, "dipole_e_Å": 0.01}, "the free molecule": {"bonded_neighbours_Å": {"Mo65": "O67 1.68, O66 1.68, Cl69 2.25, Cl68 2.25", "Cl68": "Mo65 2.25"}, "bader_charges_e": {"Mo65": 2.46, "Cl68": -0.48}, "homo_lumo_gap_eV": {"r²SCAN+rVV10": 4.18}}, "the bound molecule": {"bonded_neighbours_Å": {"Ir61": "Cl68 2.38, 9 Ir at 2.69 to 2.77", "Ir62": "Mo65 2.45, 9 Ir at 2.66 to 2.85", "Mo65": "O66 1.68, O67 1.80, Cl69 2.42, Cl68 2.72, Ir62 2.45, Ir51 3.00, Ir50 3.03", "Cl68": "Ir61 2.38, Mo65 2.72"}, "bader_charges_e": {"Ir61": 0.12, "Ir62": -0.3, "Mo65": 2.13, "Cl68": -0.47, "sum over the atoms from the gas": -0.43}, "work_function_eV": 5.83, "dipole_e_Å": -0.11}}, "vibrations": {"method": "r²SCAN+rVV10, harmonic, with imaginary wavenumbers written as negative", "moving_atoms": "Cl2MoO2", "zero_point_energy_less_the_reactants_eV": 0.01, "wavenumbers_per_cm": [995, 715, 420, 320, 273, 255, 229, 204, 195, 165, 131, 129, 82, 74, 64]}, "positions_Å": "Ir50 4.14 -0.79 12.65; Ir51 2.72 1.61 12.65; Ir61 2.70 -3.16 12.64; Ir62 1.29 -0.79 12.64; Mo65 2.15 -0.31 14.88; O66 1.00 -0.47 16.10; O67 2.45 1.46 14.68; Cl68 2.40 -3.01 14.99; Cl69 4.53 -0.66 15.06"}, "reactions": [{"sort": "scission of its Mo–Cl bond", "equation": "MoO₂Cl₂ → MoO₂Cl* + Cl*", "reacting_bonds": {"where_the_path's_search_began": "over one Ir atom", "bonds_to_break": ["Mo65–Cl69"], "pairs_that_the_search_drew_together": ["Mo65–Ir52", "Cl69–Ir52"]}, "outcome": "One saddle was found on the path.", "doubts": ["Some of these results are doubtful; see the notes after them."], "values": [{"quantity": "energy of the highest saddle, from the reactants apart", "eV": {"r²SCAN+rVV10": -2.41, "optB88-vdW": -1.81, "rev-vdW-DF2": -1.83, "RPBE": -0.23}, "agreement": "The slab's 3 methods with dispersion agree on the sign, and span 0.60 eV, or 25% of r²SCAN+rVV10's value. RPBE, without dispersion, has the same sign as r²SCAN+rVV10."}, {"quantity": "largest rise to a saddle on the path itself", "definition": "The energy of the saddle less that of the path's start.", "eV": {"r²SCAN+rVV10": 0.04, "optB88-vdW": 0.04, "rev-vdW-DF2": 0.04, "RPBE": 0.01}, "agreement": "The slab's 3 methods with dispersion span 0.00 eV, or 0% of r²SCAN+rVV10's value."}, {"quantity": "reaction energy with all the products on the surface, from the reactants apart", "eV": {"r²SCAN+rVV10": -2.62, "optB88-vdW": -1.92, "rev-vdW-DF2": -1.99, "RPBE": -0.35}, "agreement": "The slab's 3 methods with dispersion agree on the sign, and span 0.70 eV, or 27% of r²SCAN+rVV10's value. RPBE, without dispersion, has the same sign as r²SCAN+rVV10."}], "notes": ["In the potential, 8 of the 34 paths that were found reached the product with no saddle."], "states": [{"state": "the path's start", "is": "a minimum", "energy_eV": -2.45, "lengths_Å": {"Mo65–Cl69": 2.92, "Mo65–Ir52": 2.46, "Cl69–Ir52": 3.53}, "bonded_neighbours_Å": {"Ir52": "Mo65 2.46, 9 Ir at 2.65 to 2.85", "Mo65": "O67 1.77, O66 1.78, Cl68 2.26, Cl69 2.92, Ir52 2.46, Ir64 2.83, Ir63 2.88", "Cl69": "Ir49 2.34, Mo65 2.92"}, "bader_charges_e": {"Ir52": -0.28, "Mo65": 2.09, "Cl69": -0.46, "sum over the atoms from the gas": -0.57}, "work_function_eV": 5.86, "dipole_e_Å": -0.12, "other_bonds_since_the_reactants": "Ir49–Cl69, Ir63–Mo65, Ir63–O67, Ir64–Mo65 and Ir64–O66 formed"}, {"state": "the saddle", "is": "a saddle", "energy_eV": -2.41, "lengths_Å": {"Mo65–Cl69": 3.6, "Mo65–Ir52": 2.44, "Cl69–Ir52": 3.93}, "imaginary_wavenumber_per_cm": 52, "bonded_neighbours_Å": {"Ir52": "Mo65 2.44, 9 Ir at 2.66 to 2.83", "Mo65": "O67 1.77, O66 1.77, Cl68 2.25, Ir52 2.44, Ir64 2.84, Ir63 2.84", "Cl69": "Ir49 2.34"}, "bader_charges_e": {"Ir52": -0.3, "Mo65": 2.07, "Cl69": -0.42, "sum over the atoms from the gas": -0.56}, "work_function_eV": 5.74, "dipole_e_Å": -0.05, "other_bonds_since_the_reactants": "Ir49–Cl69, Ir63–Mo65, Ir63–O67, Ir64–Mo65 and Ir64–O66 formed"}, {"state": "the path's end", "is": "a minimum", "energy_eV": -2.62, "lengths_Å": {"Mo65–Cl69": 4.51, "Mo65–Ir52": 2.44, "Cl69–Ir52": 4.53}, "bonded_neighbours_Å": {"Ir52": "Mo65 2.44, 9 Ir at 2.66 to 2.82", "Mo65": "O67 1.77, O66 1.77, Cl68 2.26, Ir52 2.44, Ir64 2.82, Ir63 2.82", "Cl69": "Ir49 2.47, Ir54 2.50, Ir50 2.50"}, "bader_charges_e": {"Ir52": -0.29, "Mo65": 2.05, "Cl69": -0.36, "sum over the atoms from the gas": -0.54}, "work_function_eV": 5.49, "dipole_e_Å": 0.09, "other_bonds_since_the_reactants": "Ir49–Cl69, Ir50–Cl69, Ir54–Cl69, Ir63–Mo65, Ir63–O67, Ir64–Mo65 and Ir64–O66 formed"}], "vibrations_at_its_top": {"method": "r²SCAN+rVV10, harmonic, with imaginary wavenumbers written as negative", "moving_atoms": "Cl2MoO2", "zero_point_energy_less_the_reactants_eV": 0.0, "wavenumbers_per_cm": [805, 773, 427, 381, 358, 302, 285, 198, 165, 111, 84, 63, 57, 34, -45]}, "positions_Å": {"the saddle": "Ir49 0.01 6.31 12.61; Ir52 1.41 3.92 12.66; Ir63 0.00 1.50 12.64; Ir64 -1.42 3.94 12.65; Mo65 0.34 3.33 14.78; O66 -1.31 3.97 14.74; O67 0.16 1.57 14.74; Cl68 1.63 3.93 16.52; Cl69 0.12 6.92 14.86", "the path's end": "Ir49 0.00 6.26 12.58; Ir50 -1.40 8.63 12.59; Ir52 1.40 3.92 12.66; Ir54 1.40 8.63 12.59; Ir63 0.00 1.50 12.64; Ir64 -1.42 3.94 12.65; Mo65 0.33 3.32 14.77; O66 -1.30 4.02 14.76; O67 0.13 1.57 14.77; Cl68 1.61 4.09 16.46; Cl69 0.00 7.81 14.50"}, "notes_on_the_results": {"doubts": ["At the path's start Mo65–Cl69 parted already. No saddle was located for that, and one may lie higher."]}}], "other_sorts_that_were_searched": [{"sort": "scission of its Mo–O bond", "equation": "MoO₂Cl₂ → MoOCl₂* + O*", "outcome": "The potential ranked it behind those above, so DFT didn't follow it."}], "rates": {"about": "Rates are by transition-state theory, from each named method's energies on r²SCAN+rVV10's structures, with a value for each temperature. The spread is the range of the methods' logarithms. rev-vdW-DF2 and optB88-vdW are close kin, so their agreement shows little. Gases are ideal, with their translation, rigid rotation, symmetry number and spin. Calculated vibrations are r²SCAN+rVV10's harmonic ones, of the whole molecule and of the surface's light atoms that it engages. A small imaginary one counts as real, and any under 50 cm⁻¹ is raised to that. Every site is taken to cover 0.2 nm², to match the calculated one, to ignore its neighbours and to trap each molecule that strikes it while it's empty. Desorption follows from that by detailed balance. “At once” marks a constant over kT/h, about 10¹³ s⁻¹, where this theory fails and no spread is given. A reaction's rate is how fast an unreacted site is converted for good, if that were its only reaction. A product can fall back until its by-product leaves, or until a further step uses it up, which is assumed to take a second. Only the time that a site spends unreacted is counted, so a rate can exceed that step's. The rate includes the wait for a molecule, so it can't exceed the collisions, and methods that all reach that limit may still differ on the barrier. Tunnelling, other conformers and a weakly bound molecule's free gliding are left out, so the spread isn't the whole error. These are single steps on an ideal face, and not rates of growth.", "celsius": [150, 250, 350, 450], "gas_pressure_Pa": 10, "log10_collisions_with_a_site_per_second": [4.3, 4.2, 4.2, 4.1], "the_whole_molecule": {"vibrations": "calculated", "entropy_of_adsorption_J_per_mol_K_at_250_C_and_1_bar": -192, "desorption": {"log10_prefactor_per_second_at_250_C": 18.0, "arrhenius_activation_energy_eV_at_250_C": {"r²SCAN+rVV10": 2.23, "rev-vdW-DF2": 1.69, "optB88-vdW": 1.67}, "log10_rate_constant_per_second": {"r²SCAN+rVV10": [-8.6, -3.5, 0.0, 2.4], "rev-vdW-DF2": [-2.1, 1.7, 4.3, 6.2], "optB88-vdW": [-1.9, 2.0, 4.5, 6.4], "spread": [6.7, 5.5, 4.5, 4.0]}}, "log10_share_of_sites_taken_if_it_did_not_react": {"r²SCAN+rVV10": [0.0, 0.0, 0.0, 0.0], "rev-vdW-DF2": [0.0, 0.0, -0.4, -2.1], "optB88-vdW": [0.0, 0.0, -0.5, -2.2], "spread": [0.0, 0.0, 0.5, 2.2]}}, "reactions": [{"equation": "MoO₂Cl₂ → MoO₂Cl* + Cl*", "note": "By r²SCAN+rVV10 at 150 °C its product mostly falls back, so its rate rests on the assumed further step, and would be higher if that is quicker, as when its parts move apart on the metal or one of them desorbs.", "vibrations": "calculated", "over_its_transition_state_from_the_bound_molecule": {"log10_rate_constant_per_second": {"r²SCAN+rVV10": ["at once", "at once", "at once", "at once"], "rev-vdW-DF2": ["at once", "at once", "at once", "at once"], "optB88-vdW": ["at once", "at once", "at once", "at once"]}}, "log10_reverse_rate_constant_per_second": {"r²SCAN+rVV10": [10.1, 10.6, 10.9, 11.2], "rev-vdW-DF2": [10.6, 11.0, 11.3, 11.5], "optB88-vdW": [11.3, 11.5, 11.7, 11.8], "spread": [1.2, 0.9, 0.8, 0.6]}, "log10_rate_of_first_reaching_its_product_per_site_per_second": {"r²SCAN+rVV10": [4.3, 4.2, 4.2, 4.1], "rev-vdW-DF2": [4.3, 4.2, 4.2, 4.1], "optB88-vdW": [4.3, 4.2, 4.2, 4.1], "spread": [0.0, 0.0, 0.0, 0.0]}, "log10_rate_per_site_per_second": {"r²SCAN+rVV10": [3.7, 3.2, 2.8, 2.4], "rev-vdW-DF2": [2.9, 2.4, 1.7, -0.2], "optB88-vdW": [2.3, 1.9, 1.2, -0.7], "spread": [1.4, 1.3, 1.6, 3.1]}}]}, "notes_on_the_results": {"doubts": ["The bound molecule has a bond far longer than in the gas (Mo–Cl, by 21%), so it's only loosely called whole."]}, "run_times": ["placing of the adsorbate's starts, by geometry alone: 3 s on 4 vCPUs (AMD EPYC).", "relaxations with a learned potential, and not DFT, 2 runs (69 atoms): 1 to 28 s each on one shared H100.", "anneals by molecular dynamics, and relaxations with a learned potential, and not DFT, 2 runs (69 atoms): 45 to 62 s each on one shared H100.", "search for poses with the learned potential PET-MAD-S 1.6.0 and D3 (69 atoms): 723 s on 16 vCPUs (AMD EPYC).", "r²SCAN+rVV10 relaxation, with the learned potential PET-MAD choosing the steps, 7 runs (64 to 69 atoms): 139 to 985 s each on 16 vCPUs (AMD EPYC, Intel Xeon).", "r²SCAN+rVV10 single point, with a search for lower electronic states, 5 runs (64 to 69 atoms): 524 to 3,232 s each on 16 vCPUs (AMD EPYC, Intel Xeon).", "r²SCAN+rVV10 relaxation of a molecule in the DFT code, with the learned potential PET-MAD choosing the steps (5 atoms): 22 s on 8 vCPUs (AMD EPYC).", "r²SCAN+rVV10 single point of a molecule in the DFT code, with a search for lower electronic states (5 atoms): 30 s on 8 vCPUs (AMD EPYC).", "search for the step's paths with the learned potential PET-MAD and D3(BJ), 2 runs (69 atoms): 1,541 to 2,018 s each on 16 vCPUs (AMD EPYC).", "r²SCAN+rVV10 search for saddles and their ends in the DFT code, with the learned potential PET-MAD choosing the steps (69 atoms): 4,268 s on 32 vCPUs (AMD EPYC).", "rev-vdW-DF2 single point of a molecule in the DFT code, with a search for lower electronic states (5 atoms): 27 s on 8 vCPUs (AMD EPYC).", "optB88-vdW single point of a molecule in the DFT code, with a search for lower electronic states (5 atoms): 28 s on 8 vCPUs (AMD EPYC).", "RPBE single point of a molecule in the DFT code, with a search for lower electronic states (5 atoms): 17 s on 8 vCPUs (AMD EPYC).", "rev-vdW-DF2 single point, with a search for lower electronic states, 2 runs (64 to 69 atoms): 332 to 335 s each on 16 vCPUs (AMD EPYC).", "optB88-vdW single point, with a search for lower electronic states, 2 runs (64 to 69 atoms): 295 to 941 s each on 16 vCPUs (AMD EPYC, Intel Xeon).", "RPBE single point, with a search for lower electronic states, 2 runs (64 to 69 atoms): 245 to 542 s each on 16 vCPUs (AMD EPYC).", "rev-vdW-DF2 single points on 3 structures in the DFT code, with a search for lower electronic states (69 atoms): 3,739 s on 16 vCPUs (Intel Xeon).", "optB88-vdW single points on 3 structures in the DFT code, with a search for lower electronic states (69 atoms): 2,541 s on 16 vCPUs (Intel Xeon).", "RPBE single points on 3 structures in the DFT code, with a search for lower electronic states (69 atoms): 3,280 s on 16 vCPUs (Intel Xeon).", "r²SCAN+rVV10 force constants by finite differences in the DFT code, 3 runs (69 atoms): 1,275 to 2,441 s each on 16 vCPUs (AMD EPYC).", "r²SCAN+rVV10 force constants by finite differences in the DFT code (5 atoms): 425 s on 8 vCPUs (Intel Xeon)."]}